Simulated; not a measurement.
{"formula": "ThRh4B4", "space_group": "P4_2/nmc", "property": "optical response and colour of a metal", "method": {"name": "r²SCAN", "program": "dft", "known_error": "In our tests on 21 metals, its reflectance near 633 nm missed the measured one by 4 percentage points in the median, but by 19 to 28 in copper, TiN and AuAl₂, and in an earlier test by 38 in VN."}, "notes": ["The spectrum is that of independent particles, without local fields or spin–orbit coupling. The free electrons' damping isn't calculated, but taken as 0.1 eV. The transitions between bands are smeared by 0.1 eV, and their lifetimes, which would smooth peaks and dips, are left out.", "A reflectance is a flat surface's at normal incidence, and the colour is that of its mirror reflection in daylight. They and ε are means over polarisations. The film is free-standing and has that mean ε, and the sunlight is AM1.5G. The sphere is far smaller than the wavelength, and a value for a range is a mean over photon energy.", "The lowest plasmon is taken as the first energy at which ε₁ rises through zero with an ε₂ under 2, or under 5 if that zero is sharp. The strongest peak of energy loss can lie far higher. Over 8 eV ε₁ often grazes zero, so the plasmon can be many eV wide, and another zero could have counted. Its energy hasn't been tested against measurement."], "structure": {"origin_choice": 2, "cell": {"a": 5.362, "c": 7.549}, "sites": [["Th", "2a", 0.75, 0.25, 0.75], ["Rh", "8g", 0.25, 0.0008, 0.6054], ["B", "8g", 0.25, 0.0827, 0.9028]], "relaxed_in": "r²SCAN", "starting_structure": "a calculated one from the Materials Project"}, "values": {"unscreened_plasma_energy_of_free_electrons_eV": 3.8, "least_unscreened_plasma_energy_over_polarisations_eV": 2.76, "polarisation_of_plasmon_and_onset": "across c", "lowest_plasmon_eV": 16.72, "interband_onset_eV": null, "reflectance_percent": {"450 nm": 47, "550 nm": 48, "633 nm": 48, "650 nm": 48}, "permittivity_at_633_nm": {"ε1": 3.7, "ε2": 17}, "interband_ε2": {"0.5 eV": 58, "0.75 eV": 54, "1 eV": 33, "1.25 eV": 27, "1.5 eV": 23, "2 eV": 17, "3 eV": 13, "5 eV": 11}, "colour_CIELAB": {"L*": 75, "a*": 0, "b*": 1, "C*": 1}, "sunlight_absorbed_by_an_opaque_piece_percent": 44, "daylight_through_a_10_nm_film_percent": 26, "width_of_hyperbolic_range_eV": 0.0, "absorption_of_a_small_sphere_in_water_um2_per_um3": {"400 to 700 nm": 15, "700 to 1350 nm": 6.0}, "mean_interband_ε2_from_800_to_2500_nm": 37}, "ground_state": {"method": "r²SCAN", "program": "dft", "energy_above_hull_meV_per_atom": 46, "magnetic_order": "none"}, "notes_on_the_results": {"notes": ["The free electrons' plasma energy is 3.80 eV (4.2 across c and 2.8 along c). The plasmon is given for light polarised across c, where the crystal conducts best. That polarisation's ε₁ first rises through zero at 1.71 eV, but with an ε₂ of 16 that is too damped to count as a plasmon. The lowest zero that is sharp, or has little loss, is the plasmon at 16.72 eV.", "For light polarised across c, the ε₂ of the transitions between bands is already over 1 at 0.3 eV, the lowest energy that is looked at, so no onset is given. A clear window, in which it stays under 1 just above the plasmon, is looked for only where the plasmon lies under 5 eV.", "At 633 nm, depending on the polarisation, it reflects 47% across c and 51% along c, a contrast of 4 points.", "The absorption of a small sphere of it in water has no strong, clear peak between 0.5 and 5 eV, but rises to 43 μm² per μm³ by 5 eV. The sphere's plasmon needs ε₁ near −3.5 and a small ε₂.", "From 4.90 eV to 6.05 eV, ε₁ is negative for one polarisation and positive for another, and that is the widest of several such stretches. But to count as hyperbolic it has to be larger in size than ε₂ in both, and no such range is 0.05 eV wide. Within that stretch it comes nearest at 5.72 eV, where ε is 1.4 + 8.7i across c and −1.0 + 8.8i along c."]}, "run_times": {"this_property": ["r²SCAN single point with independent-particle optics (18 atoms, 256 k-points, 134 empty bands, k·p interpolation between the k-points): 58 min on 4 vCPUs (AMD EPYC)."]}}